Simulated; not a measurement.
{"formula": "Pd3Pb", "space_group": "Pm-3m", "property": "relaxed structure and ground state", "method": {"name": "rVV10", "program": "VASP 6.6.1", "in_general": "The crystal is relaxed with density functional theory in VASP, a plane-wave PAW code, using rVV10, a nonlocal van der Waals functional, with spin. DFT starts from a learned potential's guess (PET-MAD or PET-OMat) where that lies near the starting structure, and from the starting structure too where the guess goes far. A few collinear magnetic orders are tried wherever a moment survives, and the relaxation keeps the starting symmetry unless such an order lowers it. All this is at 0 K, for perfectly ordered crystals, without zero-point energy, spin–orbit coupling or a Hubbard U. VASP gives the energies, forces and stresses, and our own optimiser moves the atoms and the cell, with the stress corrected for the finite cutoff."}, "structure": {"cell": {"a": 4.151}, "sites": [["Pd", "3c", 0, 0.5, 0.5], ["Pb", "1a", 0, 0, 0]], "relaxed_in": "rVV10", "starting_structure": "a measured one from the Crystallography Open Database", "before_relaxation": {"space_group": "Pm-3m", "cell": {"a": 4.014}, "sites": [["Pd", "3c", 0, 0.5, 0.5], ["Pb", "1a", 0, 0, 0]]}}, "values": {"volume_Å3_per_atom": 17.88, "density_g_per_cm3": 12.22, "formation_energy_eV_per_atom": -0.259, "band_gap_eV": 0.0, "magnetic_order": "none"}, "measured": ["Measured at an unlisted temperature: a = 4.014 Å (Zeitschrift für Metallkunde 37, 137, 1946; COD 1538795). Cells that old were often given in kX units, and so may be 0.2% too short. The relaxed volume is 10.6% larger."], "notes_on_the_results": {"notes": ["Relaxed Pd₃Pb: space group Pm-3m, 4 atoms in the primitive cell, 17.88 Å³ per atom, 12.22 g/cm³", "Neighbours: Pd has 8 Pd at 2.94 Å and 4 Pb at 2.94 Å [cuboctahedron]. Pb has 12 Pd at 2.94 Å [cuboctahedron].", "Formation energy: −0.259 eV per atom, from fcc Pd (space group Fm-3m, ferromagnetic in rVV10, unlike the real metal) and fcc Pb (space group Fm-3m).", "Magnetism: no moments. No lower state came from starting with parallel spins.", "Band gap (rVV10): none, as the valence and conduction bands overlap, by at least 0.54 eV. The density of states at the Fermi level, averaged over about 0.1 eV, is 0.20 per eV per atom."]}, "run_times": {"this_calculation": ["VASP, rVV10 single point, 3 runs (4 atoms, light settings): from 19 s (500 k-points) to 27 s (500 k-points, spin-polarised) on 16 vCPUs (Intel Xeon), summing to 71 s.", "The learned potential PET-OMat, finite-difference Hessian to precondition DFT's relaxation, 2 runs (4 atoms): 7 to 8 s each on 4 vCPUs (AMD EPYC).", "VASP, rVV10 relaxation, 2 runs (4 atoms, 3 steps): 63 s (7×7×7 k-mesh) and 2.0 min (1,458 k-points) on 16 vCPUs (AMD EPYC).", "VASP, rVV10 single point with band energies (4 atoms, 686 k-points, bands at 288 k-points): 83 s on 16 vCPUs (AMD EPYC).", "Together these used 90 vCPU-minutes."]}}